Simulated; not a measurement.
{"material": "amorphous SiO₂/largely crystalline HfO₂ with an oxide layer of 75% Y and 25% Sr", "family": "dipole layers between amorphous silica and largely crystalline hafnia", "design": {"dopant": "Sr", "codopant": "Y", "share": 75}, "added_cations_1e14_per_cm2": {"Sr": 1.81, "Y": 5.44}, "method": "Learned potentials made this structure. NEP89 quenched the two films, and PET-MAD relaxed them, and then, with every mass set to 25 u, melted the middle of the stack at 5000 K, held it at 3200 K for 4.5 ps, cooled it to 1400 K in 9 ps and then to 100 K, and relaxed it. r²SCAN at 500 eV (PAW, Γ point, dipole correction) then relaxed it for up to 12 steps, towards 0.12 eV/Å. Atoms tagged 0 stayed where the potentials put them, and those tagged 2 moved as one body. The undoped stacks' and crystalline oxides' values were calculated beforehand in the DFT code, with the same PAW files. A threshold shift is the vacuum step of a blank, which is the same stack with a layer of HfO₂, less this stack's.", "check_against_measurements": "This method missed its check: for six elements, differences between mean shifts were 0.32 V off, where 0.25 was allowed and predicting no change gives 0.44. That supports a large change's direction, and not its size. The other quantities are unchecked. Measured with Sr alone, in other stacks: the most negative of five caps of unknown dose (Kirsch et al., Applied Physics Letters, 2008), whose shifts were 0.25 to 0.6 V in size (Sivasubramani et al., VLSI Symposium 2007). Measured with Y alone, in other stacks: −0.14 V for 0.1 nm of its oxide, and −0.22 V for 0.7 nm (Zheng et al., IEEE Transactions on Electron Devices, 2022).", "limits": "There is no silicon channel, gate metal or fixed charge, and the layer was put at the interface by hand. The potentials have no explicit long-range electrostatics. PET-MAD's energies favour large dipoles more than r²SCAN's do, so it probably exaggerates differences between layers. The slab's free faces can set its gap. The melt's height is fixed by an assumed volume for each oxide, which the added thickness mostly repeats.", "note": "This is one small glass. Its step scatters from glass to glass by 0.6 to 1.2 V, depending on the layer, so only the mean of many is a prediction. A state's shares are as the DFT code divides it among the atoms, and another division would give other shares.", "zero_of_the_shifts": "The blank only adds HfO₂ to HfO₂, which should shift nothing, yet its vacuum step lies 0.26 ± 0.05 V from that of the stack with no layer, for an unknown cause. So the zero of these shifts is unsure by about that much, and those from the blank were mostly more negative than the measured ones.", "threshold_shift_of_all_cells_V": {"mean": -0.587, "standard_error": 0.08, "cells": 128, "mean_from_the_stack_with_no_layer": -0.322}, "r2SCAN": {"vacuum_step_hafnia_less_silica_eV": -0.4, "slab_gap_eV": 4.209, "highest_filled_state_shares": {"O": 0.95, "Si": 0.01, "Hf": 0.01, "Y": 0.02, "Sr": 0.01}, "lowest_empty_state_shares": {"O": 0.67, "Si": 0.2, "Hf": 0.03, "Y": 0.03, "Sr": 0.07}, "threshold_shift_V": -0.484, "largest_force_left_eV_per_angstrom": 0.104, "dopants": {"Sr": {"effective_coordination_number": 5.08, "oxygen_bond_angstrom": 2.506, "share_of_its_oxygens_on_Si": 0.27, "share_of_its_oxygens_on_Hf": 0.82}, "Y": {"effective_coordination_number": 5.89, "oxygen_bond_angstrom": 2.292, "share_of_its_oxygens_on_Si": 0.45, "share_of_its_oxygens_on_Hf": 0.69}}, "Si_O_Si_bridges": 41, "oxygens_on_one_Si": 14, "O_O_bonds": 0}, "structure_from_the_learned_potentials": {"cell_angstrom": [10.5, 10.5, 29.0], "elements": "O Si O O O O Si O O O Si O O Si O O Si Si Si O O Si O O O Si Si O Si O O O Si O O Si Si O O Si O Si O Si O O O O Si Si O O Si O O Si O O Si O O O O O O O Si O O O Si O O O Hf O O O O O Hf O O Hf O O Hf O O O Hf O O O Hf O O O Hf O Hf O O O O O O O O O O O Hf O O Hf Hf Hf O O Hf O O Hf Hf Hf Hf Hf Hf Hf O O O Hf Hf Hf O O O O O O Hf O Y Sr O Y Sr O O O O Y Y Y O O Y O O O O", "tags": "0100100010110011011101001011001101001001100010000001001000010111011011111122122211121122122121122121112221121222221121222221212221111111211112121111111111111111111", "positions_angstrom": [[7.891, 5.193, 6.213], [9.255, 1.753, 10.299], [6.822, 0.282, 7.942], [1.609, 0.13, 7.893], [1.715, 2.097, 10.118], [0.536, 1.276, 5.772], [8.693, 3.921, 6.877], [8.406, 7.182, 7.914], [4.103, 8.654, 12.182], [0.491, 7.145, 7.806], [8.931, 4.667, 9.972], [7.763, 1.87, 9.738], [2.058, 3.404, 5.263], [9.74, 7.282, 8.853], [9.842, 6.035, 9.974], [7.268, 9.374, 9.848], [4.563, 2.6, 8.151], [4.366, 8.339, 10.644], [3.363, 2.897, 13.162], [7.464, 5.144, 10.443], [5.439, 8.671, 7.646], [8.601, 9.362, 10.769], [3.94, 5.146, 5.124], [1.858, 6.798, 5.533], [2.478, 4.789, 9.458], [4.308, 0.776, 5.823], [6.024, 5.805, 10.762], [5.813, 7.46, 10.682], [6.03, 9.64, 8.796], [7.02, 7.79, 5.74], [2.162, 6.175, 14.986], [8.041, 0.872, 18.309], [7.302, 1.797, 8.209], [9.728, 8.601, 9.807], [4.41, 7.724, 5.378], [0.564, 7.515, 6.21], [8.915, 2.97, 16.007], [9.622, 7.086, 5.582], [4.414, 2.258, 5.074], [2.754, 3.368, 10.258], [9.197, 0.372, 11.19], [1.221, 1.483, 8.695], [6.127, 2.892, 8.249], [3.434, 6.524, 5.86], [2.3, 3.412, 14.288], [3.928, 3.719, 7.197], [5.436, 10.142, 5.465], [4.317, 1.161, 7.414], [8.194, 6.815, 6.334], [3.628, 3.622, 5.608], [8.135, 2.38, 6.925], [3.42, 1.325, 12.996], [0.884, 2.815, 6.192], [3.536, 6.479, 7.47], [10.134, 1.353, 8.996], [1.424, 10.497, 6.271], [8.848, 4.271, 8.438], [2.868, 0.084, 5.535], [5.616, 8.594, 6.029], [9.517, 3.342, 10.793], [0.703, 9.109, 5.952], [5.934, 5.671, 12.367], [2.955, 3.705, 11.797], [4.737, 9.692, 9.798], [10.112, 3.799, 6.104], [4.059, 2.642, 9.651], [3.538, 5.976, 9.036], [1.507, 2.741, 7.708], [4.962, 5.349, 9.612], [8.314, 8.54, 12.138], [4.915, 8.066, 15.73], [3.3, 7.354, 9.899], [5.291, 9.151, 14.557], [6.62, 8.565, 19.562], [10.06, 0.613, 22.396], [8.312, 9.996, 22.11], [8.195, 9.377, 16.832], [6.56, 9.674, 23.921], [8.311, 7.273, 21.918], [8.307, 2.023, 21.91], [3.581, 4.846, 15.256], [7.642, 6.819, 14.508], [10.238, 3.932, 15.908], [4.809, 8.527, 23.499], [9.998, 6.163, 20.25], [8.008, 3.55, 17.298], [1.308, 8.529, 23.502], [1.308, 4.75, 22.112], [2.801, 0.604, 15.884], [4.809, 9.998, 22.107], [8.308, 3.274, 23.496], [6.552, 6.056, 20.284], [8.31, 4.748, 22.11], [1.703, 6.446, 17.909], [8.314, 7.219, 19.842], [3.06, 1.982, 23.866], [3.064, 7.233, 23.874], [7.903, 6.253, 17.966], [6.559, 5.862, 22.401], [3.081, 1.088, 20.174], [2.97, 10.291, 17.714], [4.836, 6.123, 18.265], [4.807, 4.749, 22.111], [6.556, 7.234, 23.869], [6.558, 1.982, 23.864], [3.121, 6.251, 20.287], [1.883, 3.875, 19.571], [4.805, 7.274, 21.914], [6.507, 0.719, 20.28], [4.807, 2.023, 21.91], [10.056, 1.981, 23.869], [1.308, 9.998, 22.109], [3.059, 0.613, 22.395], [1.306, 7.276, 21.92], [1.282, 9.112, 17.65], [8.314, 2.111, 19.813], [8.31, 8.526, 23.5], [1.514, 7.671, 16.085], [3.058, 9.675, 23.922], [1.306, 2.026, 21.912], [4.808, 3.274, 23.496], [10.061, 9.673, 23.925], [10.056, 7.231, 23.878], [3.082, 5.003, 18.576], [10.058, 5.864, 22.404], [1.156, 2.102, 19.843], [1.307, 3.276, 23.498], [6.561, 0.611, 22.394], [3.058, 5.864, 22.403], [6.652, 9.971, 18.185], [9.604, 8.56, 19.168], [9.924, 3.114, 19.379], [2.66, 4.045, 16.811], [6.35, 4.598, 18.125], [4.846, 7.408, 19.797], [4.935, 1.915, 19.764], [6.558, 4.422, 23.924], [4.549, 3.548, 18.688], [3.471, 8.563, 16.309], [10.077, 0.737, 20.261], [10.01, 7.254, 15.992], [10.058, 4.421, 23.926], [8.072, 7.484, 16.363], [3.057, 4.422, 23.926], [6.238, 7.851, 13.013], [10.137, 7.331, 13.441], [6.713, 3.272, 19.694], [6.597, 4.631, 14.34], [10.172, 5.016, 18.004], [1.342, 8.779, 14.388], [4.868, 6.643, 14.937], [9.717, 1.528, 16.229], [4.65, 3.708, 13.801], [1.365, 2.389, 16.002], [3.213, 9.948, 14.006], [1.294, 7.766, 19.629], [3.48, 8.781, 19.213], [4.932, 0.555, 18.088], [9.944, 10.392, 17.825], [8.004, 3.121, 14.683], [1.446, 1.211, 18.042], [6.018, 8.234, 16.9], [5.547, 4.498, 16.262]]}, "structure_after_r2SCAN": {"cell_angstrom": [10.5, 10.5, 29.0], "elements": "O Si O O O O Si O O O Si O O Si O O Si Si Si O O Si O O O Si Si O Si O O O Si O O Si Si O O Si O Si O Si O O O O Si Si O O Si O O Si O O Si O O O O O O O Si O O O Si O O O Hf O O O O O Hf O O Hf O O Hf O O O Hf O O O Hf O O O Hf O Hf O O O O O O O O O O O Hf O O Hf Hf Hf O O Hf O O Hf Hf Hf Hf Hf Hf Hf O O O Hf Hf Hf O O O O O O Hf O Y Sr O Y Sr O O O O Y Y Y O O Y O O O O", "tags": "0100100010110011011101001011001101001001100010000001001000010111011011111122122211121122122121122121112221121222221121222221212221111111211112121111111111111111111", "positions_angstrom": [[7.891, 5.193, 6.213], [9.25, 1.757, 10.296], [6.822, 0.282, 7.942], [1.609, 0.13, 7.893], [1.724, 2.094, 10.112], [0.536, 1.276, 5.772], [8.693, 3.921, 6.877], [8.406, 7.182, 7.914], [4.062, 8.684, 12.162], [0.491, 7.145, 7.806], [8.926, 4.675, 9.97], [7.76, 1.879, 9.733], [2.058, 3.404, 5.263], [9.74, 7.282, 8.853], [9.842, 6.036, 9.959], [7.266, 9.383, 9.84], [4.563, 2.6, 8.151], [4.341, 8.361, 10.631], [3.326, 2.92, 13.162], [7.462, 5.177, 10.422], [5.439, 8.671, 7.646], [8.592, 9.365, 10.765], [3.94, 5.146, 5.124], [1.858, 6.798, 5.533], [2.475, 4.794, 9.447], [4.308, 0.776, 5.823], [6.021, 5.835, 10.757], [5.788, 7.486, 10.676], [6.03, 9.64, 8.796], [7.02, 7.79, 5.74], [2.108, 6.236, 15.0], [7.942, 0.924, 18.283], [7.302, 1.797, 8.209], [9.719, 8.607, 9.797], [4.41, 7.724, 5.378], [0.564, 7.515, 6.21], [8.855, 3.042, 15.967], [9.622, 7.086, 5.582], [4.414, 2.258, 5.074], [2.751, 3.376, 10.256], [9.203, 0.374, 11.177], [1.221, 1.483, 8.695], [6.127, 2.892, 8.249], [3.434, 6.524, 5.86], [2.251, 3.443, 14.271], [3.928, 3.719, 7.197], [5.436, 10.142, 5.465], [4.317, 1.161, 7.414], [8.194, 6.815, 6.334], [3.628, 3.622, 5.608], [8.135, 2.38, 6.925], [3.366, 1.352, 12.97], [0.884, 2.815, 6.192], [3.536, 6.479, 7.47], [10.13, 1.368, 8.988], [1.424, 10.497, 6.271], [8.848, 4.271, 8.438], [2.868, 0.084, 5.535], [5.616, 8.594, 6.029], [9.506, 3.344, 10.788], [0.703, 9.109, 5.952], [5.93, 5.698, 12.357], [2.931, 3.734, 11.789], [4.728, 9.708, 9.779], [10.112, 3.799, 6.104], [4.059, 2.654, 9.649], [3.532, 5.986, 9.039], [1.507, 2.741, 7.708], [4.962, 5.372, 9.603], [8.276, 8.552, 12.125], [4.84, 8.126, 15.707], [3.28, 7.369, 9.885], [5.23, 9.212, 14.54], [6.524, 8.629, 19.531], [9.96, 0.691, 22.385], [8.212, 10.075, 22.098], [8.108, 9.437, 16.811], [6.46, 9.753, 23.91], [8.211, 7.351, 21.906], [8.208, 2.102, 21.899], [3.523, 4.899, 15.233], [7.574, 6.869, 14.515], [10.185, 4.001, 15.908], [4.709, 8.606, 23.487], [9.901, 6.238, 20.24], [7.91, 3.636, 17.216], [1.208, 8.607, 23.491], [1.208, 4.829, 22.101], [2.716, 0.661, 15.866], [4.709, 10.076, 22.096], [8.209, 3.353, 23.485], [6.451, 6.121, 20.264], [8.21, 4.826, 22.098], [1.602, 6.51, 17.895], [8.216, 7.296, 19.835], [2.96, 2.06, 23.854], [2.964, 7.312, 23.863], [7.816, 6.311, 17.965], [6.459, 5.94, 22.39], [2.983, 1.163, 20.162], [2.88, 10.364, 17.704], [4.738, 6.194, 18.24], [4.707, 4.828, 22.099], [6.456, 7.312, 23.858], [6.458, 2.061, 23.852], [3.025, 6.312, 20.27], [1.734, 3.955, 19.514], [4.705, 7.353, 21.903], [6.411, 0.786, 20.27], [4.707, 2.102, 21.898], [9.956, 2.059, 23.857], [1.209, 10.077, 22.098], [2.959, 0.691, 22.384], [1.206, 7.355, 21.908], [1.202, 9.176, 17.644], [8.22, 2.141, 19.805], [8.211, 8.605, 23.489], [1.437, 7.724, 16.097], [2.958, 9.753, 23.911], [1.206, 2.104, 21.901], [4.708, 3.353, 23.484], [9.961, 9.752, 23.914], [9.956, 7.31, 23.867], [2.984, 5.066, 18.564], [9.959, 5.943, 22.392], [1.054, 2.168, 19.829], [1.207, 3.355, 23.487], [6.461, 0.69, 22.383], [2.958, 5.943, 22.391], [6.554, 10.032, 18.155], [9.506, 8.623, 19.144], [9.811, 3.15, 19.334], [2.606, 4.116, 16.786], [6.261, 4.666, 18.111], [4.748, 7.468, 19.784], [4.841, 1.976, 19.75], [6.458, 4.501, 23.912], [4.454, 3.626, 18.7], [3.395, 8.625, 16.276], [9.984, 0.8, 20.24], [9.926, 7.337, 15.994], [9.958, 4.5, 23.914], [7.988, 7.543, 16.369], [2.957, 4.501, 23.914], [6.17, 7.892, 13.025], [10.044, 7.394, 13.48], [6.637, 3.32, 19.639], [6.55, 4.662, 14.336], [10.076, 5.072, 18.015], [1.263, 8.828, 14.387], [4.8, 6.716, 14.888], [9.639, 1.598, 16.206], [4.614, 3.729, 13.786], [1.293, 2.451, 16.001], [3.13, 9.986, 14.004], [1.184, 7.824, 19.625], [3.399, 8.839, 19.182], [4.838, 0.628, 18.078], [9.85, 10.455, 17.791], [8.002, 3.188, 14.601], [1.364, 1.28, 18.027], [5.935, 8.286, 16.882], [5.463, 4.574, 16.239]]}, "run_times": ["melt and quench of 2 cells with the learned potential PET-MAD, 64 runs (163 atoms): 2,223 to 6,086 s each on 4 vCPUs (AMD EPYC, Intel Xeon).", "r²SCAN relaxation, 128 runs (163 atoms): 107 to 1,267 s each on 16 vCPUs (AMD EPYC, Intel Xeon).", "HSE06 single point, 4 runs (163 atoms): 440 to 743 s each on 16 vCPUs (AMD EPYC)."]}